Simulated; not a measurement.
{"formula": "Sc4AgAl3", "space_group": "I4/mmm", "property": "electric field gradients and quadrupole couplings", "method": {"name": "r²SCAN", "program": "dft", "known_error": "In our tests on 74 crystals, 83 quadrupole couplings of various elements lay typically 10% from the measured ones, and within 25% four times in five, though small ones can be far off."}, "notes": ["The gradients are for atoms at rest. Vzz is the tensor's principal value of largest size. A coupling is the size of eQVzz/h, for the isotope's tabulated quadrupole moment Q (Stone, IAEA, INDC(NDS)-0833, 2021). A site's number counts its element's sites in the structure's order."], "caution": "Some of these results are doubtful; see the notes after them.", "structure": {"cell": {"a": 4.788, "c": 13.689}, "sites": [["Sc", "8g", 0, 0.5, 0.125], ["Ag", "2a", 0, 0, 0], ["Al", "2b", 0, 0, 0.5], ["Al", "4e", 0, 0, 0.2493]], "relaxed_in": "r²SCAN", "starting_structure": "a guess, made by putting other elements into another crystal's structure, and relaxing or resizing it with learned potentials"}, "values": {"sites": {"Sc": {"Vzz_1e21_V_per_m2": 0.42, "asymmetry": 0.73, "isotope": "45Sc", "quadrupole_coupling_size_MHz": 2.26, "highest_NQR_line_MHz": 0.457}, "Ag": {"Vzz_1e21_V_per_m2": -0.81, "asymmetry": 0.0}, "Al1": {"Vzz_1e21_V_per_m2": 1.17, "asymmetry": 0.0, "Vzz_axis": "along c", "isotope": "27Al", "quadrupole_coupling_size_MHz": 4.16, "highest_NQR_line_MHz": 1.25}, "Al2": {"Vzz_1e21_V_per_m2": -0.78, "asymmetry": 0.0, "Vzz_axis": "along c", "isotope": "27Al", "quadrupole_coupling_size_MHz": 2.76, "highest_NQR_line_MHz": 0.827}}}, "ground_state": {"method": "r²SCAN", "program": "dft", "energy_above_hull_meV_per_atom": 9, "magnetic_order": "none"}, "notes_on_the_results": {"notes": ["By Löwdin's projections, Al1's p orbital along the axis of Vzz holds 0.81 electrons, and the two across it 0.99 each on average; Al2's p orbital along the axis of Vzz holds 0.95 electrons, and the two across it 0.84 each on average. These counts move charge from anions to cations, so they compare only between sites with like neighbours, and to about 0.03 electron. In our tests an imbalance of under 0.2 electron followed the gradient poorly.", "At Sc and Ag, a coarser mesh of k-points may change the gradient by up to a quarter, or by 0.04 × 10²¹ V/m² where it is small."]}, "run_times": {"this_property": ["r²SCAN single point with electric field gradients (8 atoms, 2,700 k-points): 7 s on 16 vCPUs (AMD EPYC).", "r²SCAN single point with electric field gradients (8 atoms, 1,200 k-points): 13 s on 4 vCPUs (AMD EPYC).", "r²SCAN single point (8 atoms, 576 k-points): 11 s on 4 vCPUs (AMD EPYC).", "Together these used 3.5 vCPU-minutes."]}}